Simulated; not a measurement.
{"reaction": "Te(iBu)2 → Te(iBu) + iBu", "what": "Loss of iBu from diisobutyltellurium as a radical, in the gas", "ligands": {"iBu": "isobutyl"}, "about": "Each species is calculated as one uncharged molecule in vacuum, in its lowest form found, whatever its form in a real solid, liquid or vapour. Molecules are chosen to fill series, and some have never been made.", "series": ["Loss of iBu from M(iBu)2 as a radical, in the gas", "Loss of X from TeX2 as a radical, in the gas", "Loss of iBu from Te(iBu)Z as a radical, in the gas"], "method": {"program": "The DFT code, in Gaussian basis sets, with all electrons and scalar relativity (X2C).", "structures": "Shapes, conformers and spins were searched with the learned potential OrbMol-v2. The lowest few of each spin were then relaxed in PBE0-D3(BJ), which also gave the harmonic vibrations. That used x2c-TZVPPall on C and H, and the energies' basis on other atoms.", "energies": "Single points on those structures, each with a search for lower electronic states, in x2c-TZVPPall (quadruple zeta from K on) with added diffuse functions, and with no counterpoise correction. Open shells are unrestricted, and so is a singlet where that lowers it. Each species has the spin that is lowest in ωB97M-V, which is the main method. ωB97M(2) is a double hybrid.", "CCSD(T)": "On restricted Hartree–Fock orbitals, in x2c-TZVPPall, plus MP2's change on going to x2c-QZVPPall with added diffuse functions. Hf to Hg instead have cc-pwCVTZ-PP and cc-pwCVQZ-PP, with core potentials. The valence is correlated, with any shells just under it, and the rest is frozen. It isn't extrapolated to a complete basis.", "thermal_terms": "An ideal gas at 1 bar, of rigid rotors with PBE0-D3(BJ)'s unscaled harmonic vibrations. The entropy of modes under about 100 cm⁻¹ is damped by Grimme's formula. Only one conformer counts, so entropies and free energies of floppy molecules are rough. All the methods share these terms, and the spin–orbit shift.", "charges_and_bond_orders": "Intrinsic charges and spin populations come from the DFT code's own form of intrinsic atomic orbitals, and bond orders are Wiberg–Mayer indices in similar orbitals.", "spin_orbit_coupling": "Its shift is that of self-consistent two-component PBE0, in a triple-zeta basis with spin–orbit core potentials on heavy atoms. A light degenerate radical has its first-order lowering instead, and a free F, Cl or Br atom has its hydride's shift plus that lowering (an atom's from the DFT code's built-in PBE atom)."}, "check_against_measurements": "On 36 measured main-group bond enthalpies (nearly all to H, halogens or alkyls, and none of them to Ga or In), ωB97M-V is off by a mean of 10 kJ/mol (3.1%), and passes the marks that were set beforehand. Its changes between like molecules are 18% off, and 40 of the 40 clear ones have the right sign. The other methods' mean errors are PBE0-D3(BJ) 4.7% on 39, r²SCAN-D4 5.4% on 39, ωB97M(2) 3.3%, CCSD(T) 3.3% on 38. Cases that the two ωB97M functionals were probably fitted to don't count for those.", "check_of_the_search": "Of 139 random reactions that were searched again, with 2.5 times the effort and other random starts, 0 of 263 species and 2 of 32 saddles came out over 4 kJ/mol lower. The largest fall in a barrier was 41 kJ/mol (13%). The reaction enthalpies moved by a mean of 0.1 kJ/mol (0.04%). That leaves out 1 whose repeat hadn't ended.", "products_less_reactants": {"enthalpy_at_298_K_kJ_per_mol": {"ωB97M-V": 216.1, "PBE0-D3(BJ)": 214.8, "r²SCAN-D4": 197.5, "ωB97M(2)": 227.1, "CCSD(T)": 224.2}, "agreement": "The 5 values agree on its sign. They span 30 kJ/mol, or 14% of ωB97M-V's.", "its_parts_kJ_per_mol": {"ωB97M-V electronic energy": 250.8, "spin–orbit shift": -20.3, "PBE0-D3(BJ) zero-point energy": -16.3, "heating to 298 K": 1.9}, "PBE0-D3(BJ)_entropy_at_298_K_J_per_mol_K": 196, "ωB97M-V_Gibbs_energy_at_1_bar_kJ_per_mol": {"298 K": 158, "500 K": 115, "700 K": 73}, "D3(BJ)_dispersion's_part_of_PBE0's_value_kJ_per_mol": 17.1}, "the_broken_bond_in_PBE0-D3(BJ)": {"ligand": "iBu", "distances_Å": {"Te–C": 2.157}, "bond_order": 0.97, "relaxed_force_constant_N_per_m": 201, "ligand's_intrinsic_charge_e": -0.12, "ligand's_Bader_charge_e": -0.19, "electronic_energy_to_part_the_unrelaxed_fragments_kJ_per_mol": 279, "their_relaxation_afterwards_kJ_per_mol": {"the rest": -1, "the ligand": -29}}, "ceilings_on_the_rate": {"method": "A rough ceiling, as no path was searched: the equilibrium constant, times the rate at which the two products would rejoin if every collision of hard spheres 5 Å across did so, and at most kT/h. A barrier to rejoining, a change of spin or the need to line up makes the real rate lower, perhaps by powers of ten. It's the forward rate alone, in the high-pressure limit, so a small molecule at a reactor's pressure can be far slower, and a surface far faster. The rates aren't checked against measurements, and an error of 10 kJ/mol changes one 8-fold at 300 °C. The methods share their entropies, whose error can be tenfold too, and isn't in the spread.", "200 °C": {"log10_of_the_rate_per_s": {"ωB97M-V": -3.6, "PBE0-D3(BJ)": -3.5, "r²SCAN-D4": -1.5, "ωB97M(2)": -4.8, "CCSD(T)": -4.5}, "spread_across_methods_in_powers_of_ten": 3.3, "in_ωB97M-V": {"set_by": "the products' parting", "ΔH_kJ_per_mol": 216, "log10_of_the_prefactor_of_exp(−ΔH/RT)_per_s": 20.2}}, "300 °C": {"log10_of_the_rate_per_s": {"ωB97M-V": 0.6, "PBE0-D3(BJ)": 0.7, "r²SCAN-D4": 2.3, "ωB97M(2)": -0.4, "CCSD(T)": -0.1}, "spread_across_methods_in_powers_of_ten": 2.7, "in_ωB97M-V": {"set_by": "the products' parting", "ΔH_kJ_per_mol": 215, "log10_of_the_prefactor_of_exp(−ΔH/RT)_per_s": 20.2}}, "400 °C": {"log10_of_the_rate_per_s": {"ωB97M-V": 3.6, "PBE0-D3(BJ)": 3.7, "r²SCAN-D4": 5.0, "ωB97M(2)": 2.7, "CCSD(T)": 3.0}, "spread_across_methods_in_powers_of_ten": 2.3, "in_ωB97M-V": {"set_by": "the products' parting", "ΔH_kJ_per_mol": 214, "log10_of_the_prefactor_of_exp(−ΔH/RT)_per_s": 20.2}}}, "species": [{"species": "Te(iBu)2", "name": "diisobutyltellurium", "formula": "C8H18Te", "spin": "singlet", "starts_relaxed": {"by the learned potential": 32, "by DFT, until clearly higher": 3}, "in_PBE0-D3(BJ)": {"bonds_to_the_centre": [{"ligand": "iBu", "count": 2, "distances_Å": {"Te–C": 2.157}, "bond_order": 0.97, "relaxed_force_constant_N_per_m": 201, "ligand's_intrinsic_charge_e": -0.12}], "angles_degrees": {"C–Te–C": [95]}, "centre's_charge_e": {"intrinsic": 0.24, "Bader": 0.38}, "dipole_moment_D": 1.6, "highest_filled_level_eV": -5.62, "orbital_gap_eV": 5.26, "zero_point_energy_kJ_per_mol": 640.4, "entropy_at_298_K_J_per_mol_K": 473, "strongest_harmonic_infrared_bands_[cm⁻¹,km/mol]": [[1340, 29], [1406, 28], [3036, 101], [3111, 86], [3120, 117]], "atoms_Å": "Te 0.000 0.000 0.000; C 0.201 2.601 -2.410; C 1.138 2.675 -1.216; C 0.539 3.518 -0.102; C 1.564 1.299 -0.721; H -0.744 2.131 -2.123; H 0.638 2.021 -3.227; H -0.025 3.599 -2.790; H 2.064 3.165 -1.546; H 1.221 3.601 0.747; H 0.314 4.527 -0.454; H -0.393 3.072 0.255; H 2.265 1.386 0.109; H 2.059 0.728 -1.509; C 0.669 -2.456 -3.683; C 0.834 -2.026 -2.230; C 0.844 -3.230 -1.304; C -0.264 -1.037 -1.865; H 1.458 -3.151 -3.978; H -0.290 -2.961 -3.829; H 0.701 -1.600 -4.359; H 1.800 -1.516 -2.138; H 1.654 -3.916 -1.561; H -0.098 -3.782 -1.386; H 0.970 -2.927 -0.264; H -1.229 -1.544 -1.777; H -0.370 -0.262 -2.623"}}, {"species": "Te(iBu)", "name": "isobutyltellurium", "formula": "C4H9Te", "spin": "doublet", "⟨S²⟩_in_ωB97M-V": 0.753, "starts_relaxed": {"by the learned potential": 24, "by DFT, until clearly higher": 2}, "in_PBE0-D3(BJ)": {"bonds_to_the_centre": [{"ligand": "iBu", "count": 1, "distances_Å": {"Te–C": 2.152}, "bond_order": 1.0, "relaxed_force_constant_N_per_m": 197, "ligand's_intrinsic_charge_e": -0.09}], "centre's_charge_e": {"intrinsic": 0.09, "Bader": 0.16}, "centre's_intrinsic_spin_population": 1.0, "dipole_moment_D": 1.62, "highest_filled_level_eV": -5.85, "orbital_gap_eV": 2.24, "zero_point_energy_kJ_per_mol": 318.0, "entropy_at_298_K_J_per_mol_K": 356, "strongest_harmonic_infrared_bands_[cm⁻¹,km/mol]": [[1339, 27], [1498, 24], [3035, 34], [3111, 32], [3122, 56]], "atoms_Å": "Te 0.000 0.000 0.000; C -1.213 2.732 1.919; C -1.994 1.429 1.970; C -3.116 1.414 0.945; C -1.087 0.214 1.845; H -0.741 2.856 0.940; H -1.871 3.587 2.084; H -0.428 2.758 2.678; H -2.448 1.349 2.967; H -3.699 0.492 1.005; H -3.796 2.254 1.099; H -2.710 1.492 -0.067; H -0.318 0.204 2.620; H -1.649 -0.718 1.941"}}, {"species": "iBu", "name": "isobutyl radical", "formula": "C4H9", "smiles": "[CH2]C(C)C", "spin": "doublet", "⟨S²⟩_in_ωB97M-V": 0.753}], "run_times": ["search over shapes, conformers and spins, with the learned potential OrbMol-v2, 3 runs (13 to 27 atoms): 25 to 191 s each on 4 vCPUs (AMD EPYC).", "PBE0-D3(BJ) relaxations and vibrations, in the DFT code (27 atoms): 342 s on 16 vCPUs (AMD EPYC).", "single points in four functionals, with PBE0's charges and bond orders, in the DFT code (27 atoms): 102 s on 16 vCPUs (AMD EPYC).", "PBE0-D3(BJ) relaxations and vibrations, in the DFT code, 2 runs (13 to 14 atoms): 43 to 424 s each on 4 vCPUs (AMD EPYC).", "single points in four functionals, with PBE0's charges and bond orders, in the DFT code, 2 runs (13 to 14 atoms): 35 to 293 s each on 4 vCPUs (AMD EPYC).", "PBE0 single points without and with spin–orbit coupling, in the DFT code (27 atoms): 51 s on 8 vCPUs (Intel Xeon).", "CCSD(T) in a triple-zeta basis, and MP2 in a quadruple-zeta one, in the DFT code (27 atoms): 32 s on one H200.", "PBE0 single points without and with spin–orbit coupling, in the DFT code, 2 runs (13 to 14 atoms): 27 to 110 s each on 4 vCPUs (AMD EPYC).", "CCSD(T) in a triple-zeta basis, and MP2 in a quadruple-zeta one, in the DFT code (14 atoms): 719 s on 16 vCPUs (AMD EPYC).", "CCSD(T) in a triple-zeta basis, and MP2 in a quadruple-zeta one, in the DFT code (13 atoms): 80 s on 8 vCPUs (AMD EPYC).", "PBE0-D3(BJ) single points of the two unrelaxed fragments, in the DFT code (14 atoms): 12 s on 8 vCPUs (AMD EPYC)."]}